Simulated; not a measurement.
{"formula": "PbCoHBP2O9", "space_group": "P-1", "property": "electric field gradients and quadrupole couplings", "method": {"name": "r²SCAN+U (U = 2.3 eV on Co)", "program": "dft", "known_error": "In our tests on 74 crystals, none a known magnet or with a U, 83 quadrupole couplings lay typically 10% from the measured ones, but small ones can be far off, and in four salts with nearly degenerate d orbitals Fe's Mössbauer splittings were mostly 1.6 to 3 times too large."}, "notes": ["The gradients are for atoms at rest. Vzz is the tensor's principal value of largest size. A coupling is the size of eQVzz/h, for the isotope's tabulated quadrupole moment Q (Stone, IAEA, INDC(NDS)-0833, 2021). A site's number counts its element's sites in the structure's order.", "Spin–orbit coupling is left out, which can move the gradients at and beside Pb. In our tests it moved some heavy elements' by next to nothing, and Bi's in Bi₂Se₃ by over half.", "We haven't compared a gradient at Pb with measurement, so the known error doesn't cover it.", "The gradients are those of the magnetic state, whose order, uneven filling of the orbitals or slight distortion can give a site a gradient or an asymmetry that the structure's symmetry forbids. Where it makes a site's atoms differ, the largest is given. An NQR line leaves out the hyperfine field of that order, which would split it.", "Our tests had no ²H. Where water or a CH₃, NH₃ or NH₄ group turns, a measured coupling is an average, and can be far smaller.", "The remaining notes are on the crystal's structure and ground state.", "In our tests on oxides, the gap in r²SCAN with a U missed measured ones by 0.5 eV on average, and was about as often too wide as too narrow.", "r²SCAN+U can choose the wrong magnetic order, or give one to a crystal that really has none."], "caution": "Some of these results are doubtful; see the notes after them.", "values": {"sites": {"Pb": {"Vzz_1e21_V_per_m2": -7.84, "asymmetry": 0.9}, "Co": {"Vzz_1e21_V_per_m2": 9.2, "asymmetry": 0.31, "isotope": "59Co", "quadrupole_coupling_size_MHz": 93.4, "highest_NQR_line_MHz": 19.8}, "H": {"Vzz_1e21_V_per_m2": 4.23, "asymmetry": 0.11, "isotope": "2H", "quadrupole_coupling_size_MHz": 0.292, "highest_NQR_line_MHz": 0.227}, "B": {"Vzz_1e21_V_per_m2": 0.47, "asymmetry": 0.68, "Vzz_axis": "at 51° to its shortest bond (to O)", "isotope": "11B", "quadrupole_coupling_size_MHz": 0.465, "highest_NQR_line_MHz": 0.25}, "P1": {"Vzz_1e21_V_per_m2": 2.06, "asymmetry": 0.35}, "P2": {"Vzz_1e21_V_per_m2": 2.38, "asymmetry": 0.72}, "O1": {"Vzz_1e21_V_per_m2": 8.23, "asymmetry": 0.53, "isotope": "17O", "quadrupole_coupling_size_MHz": 5.09, "highest_NQR_line_MHz": 1.46}, "O2": {"Vzz_1e21_V_per_m2": 8.46, "asymmetry": 0.48, "isotope": "17O", "quadrupole_coupling_size_MHz": 5.23, "highest_NQR_line_MHz": 1.51}, "O3": {"Vzz_1e21_V_per_m2": -13.7, "asymmetry": 0.87, "isotope": "17O", "quadrupole_coupling_size_MHz": 8.49, "highest_NQR_line_MHz": 2.29}, "O4": {"Vzz_1e21_V_per_m2": 12.1, "asymmetry": 0.45, "isotope": "17O", "quadrupole_coupling_size_MHz": 7.48, "highest_NQR_line_MHz": 2.16}, "O5": {"Vzz_1e21_V_per_m2": 8.24, "asymmetry": 0.23, "isotope": "17O", "quadrupole_coupling_size_MHz": 5.1, "highest_NQR_line_MHz": 1.51}, "O6": {"Vzz_1e21_V_per_m2": 12.1, "asymmetry": 0.42, "isotope": "17O", "quadrupole_coupling_size_MHz": 7.47, "highest_NQR_line_MHz": 2.17}, "O7": {"Vzz_1e21_V_per_m2": 9.04, "asymmetry": 0.62, "isotope": "17O", "quadrupole_coupling_size_MHz": 5.6, "highest_NQR_line_MHz": 1.58}, "O8": {"Vzz_1e21_V_per_m2": 11.4, "asymmetry": 0.51, "isotope": "17O", "quadrupole_coupling_size_MHz": 7.06, "highest_NQR_line_MHz": 2.02}, "O9": {"Vzz_1e21_V_per_m2": 8.03, "asymmetry": 0.21, "isotope": "17O", "quadrupole_coupling_size_MHz": 4.97, "highest_NQR_line_MHz": 1.48}}}, "structure": {"cell": {"a": 5.222, "b": 7.888, "c": 8.401, "alpha": 89.96, "beta": 79.35, "gamma": 87.74}, "sites": [["Pb", "2i", 0.2312, 0.3046, 0.0808], ["Co", "2i", 0.2311, 0.8016, 0.1977], ["H", "2i", 0.0227, 0.8333, 0.5006], ["B", "2i", 0.3749, 0.7457, 0.5453], ["P", "2i", 0.2724, 0.9352, 0.819], ["P", "2i", 0.3067, 0.4306, 0.7044], ["O", "2i", 0.0114, 0.0301, 0.1998], ["O", "2i", 0.0595, 0.3734, 0.8144], ["O", "2i", 0.1993, 0.815, 0.4429], ["O", "2i", 0.2346, 0.6082, 0.6425], ["O", "2i", 0.2782, 0.7898, 0.942], ["O", "2i", 0.377, 0.3117, 0.554], ["O", "2i", 0.4003, 0.093, 0.8659], ["O", "2i", 0.444, 0.8715, 0.656], ["O", "2i", 0.4708, 0.5676, 0.2006]], "relaxed_in": "r²SCAN+U (U = 2.3 eV on Co)", "starting_structure": "a measured one from the Crystallography Open Database"}, "ground_state": {"method": "r²SCAN+U", "program": "dft", "energy_above_hull_meV_per_atom": 0, "magnetic_order": "antiferromagnetic"}, "notes_on_the_results": {"notes": ["By Löwdin's projections, B's p orbital along the axis of Vzz holds 0.56 electrons, and the two across it 0.58 each on average. These counts move charge from anions to cations, so they compare only between sites with like neighbours, and to about 0.03 electron. In our tests an imbalance of under 0.2 electron followed the gradient poorly.", "Where the asymmetry is near 1, Vzz's sign and axis say little.", "The remaining notes are on the crystal's structure and ground state.", "The electrons with a U may settle in several states, and this is the lowest that a search found in this cell."]}, "run_times": {"this_property": ["r²SCAN+U single point with electric field gradients (30 atoms, 112 k-points, spin-polarised): 2.4 min on 16 vCPUs (Intel Xeon).", "r²SCAN+U single point (30 atoms, 112 k-points, spin-polarised): 3.3 min on 16 vCPUs (Intel Xeon).", "Together these used 90 vCPU-minutes."]}}